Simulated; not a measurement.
{"formula": "La2YSe3", "space_group": "Fddd", "property": "Bader charges", "method": {"name": "r²SCAN+rVV10, with Bader's analysis of the density", "program": "our DFT code", "known_error": "In our tests on over 100 crystals, our DFT code's and VASP's mean charges of an element differed by 0.01 e in the median, and by about 0.3 e at most, in perchlorates, where our DFT code's match a calculation with all the electrons."}, "notes": ["A Bader charge is not an oxidation state: in a salt it's usually smaller, and in an alloy it also counts how the atoms share the space.", "Our own script averages the atoms' charges, and gives any maximum of the density on a bond between two like atoms of a non-metal or metalloid to those atoms.", "Electrons between the atoms, as in an electride, count as an atom's unless the density has a maximum there."], "structure": {"origin_choice": 2, "cell": {"a": 8.446, "b": 11.936, "c": 25.278}, "sites": [["La", "16g", 0.125, 0.125, 0.0445], ["La", "16g", 0.125, 0.125, 0.3733], ["Y", "16g", 0.125, 0.125, 0.542], ["Se", "16e", 0.3922, 0.125, 0.125], ["Se", "32h", 0.1176, 0.3681, 0.7114]], "relaxed_in": "r²SCAN+rVV10", "starting_structure": "a calculated one from the Alexandria database"}, "values": {"mean_charges_e": {"La": 1.48, "Y": 1.76, "Se": -1.57}, "mean_basin_volumes_Å3": {"La": 23.5, "Y": 16.2, "Se": 32.0}}, "ground_state": {"method": "r²SCAN+rVV10", "program": "our DFT code", "energy_above_hull_meV_per_atom": 6, "magnetic_order": "none"}, "run_times": {"this_property": ["Our DFT code, r²SCAN+rVV10 single point with Bader charges (24 atoms, 135 k-points): 65 s on 16 vCPUs (Intel Xeon)."]}}